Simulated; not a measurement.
{"fragment": "Al(Me-amd)I2", "formula": "AlC4H9N2I2", "abbreviations": {"Me-amd": "N,N'-dimethylacetamidinate, C4H9N2"}, "face": "CoAl(110)", "about": "Part of a network of reactions for the thermal atomic layer deposition of CoAl on itself. The slab was cut from the crystal at rev-vdW-DF2's lattice (a = 2.839 Å), and is 6.2 Å thick, with its lowest 50% of atoms held and Al and Co outermost. It's the face that NiAl and RhAl have lowest in rev-vdW-DF2, and its surface energy is 5% above that of CoAl's own lowest, (210), at the middle of the film's range of chemical potentials. In rev-vdW-DF2's tests of this slab with Cl, CO and an adatom, a finer k-mesh than the energies' moved an energy of adsorption by up to 0.02 eV (0.8%), a wider cell (where the site was the same) by 0.006 eV (0.3%), and more held layers by 0.04 eV (1.9%), where the percentages are of those energies' mean size. The clean slab has no moment in rev-vdW-DF2, but r²SCAN+rVV10 has a magnetic state that is 41 meV an atom lower, which isn't used.", "method": "Plane-wave PAW DFT. rev-vdW-DF2 made the structures and vibrations, from starts that learned potentials proposed, and r²SCAN+rVV10, optB88-vdW and RPBE are single points on those structures. optB88-vdW is close kin to rev-vdW-DF2, so their agreement shows little, and RPBE has no dispersion, so it binds large fragments too weakly. A star marks what is adsorbed. Each fragment is alone in its cell on a clean face, where a film that grows is crowded and rough. Energies are electronic, with no zero-point energy unless they say so. The slab is Al32Co32, with its lowest 32 atoms held, in a cell of 0.91 nm² by 25 Å, with a dipole correction. Its k-mesh is 2×2 shifted for structures and 3×3 shifted for energies, which are extrapolated from a Gaussian smearing of 0.2 eV. Each energy had a search for lower electronic states. rev-vdW-DF2's also tested for a magnet, and the other methods have spin only where it found one. Free molecules and solids were relaxed in rev-vdW-DF2 too, in cells and meshes of their own, and each method has one cutoff for them and the slab. Atoms count as bonded within 1.22 times the sum of their covalent radii plus 0.1 Å, and hollows of different stacking aren't told apart. Wavenumbers are with the slab held still, so by the reduced mass the stretch of a bond to one of its atoms is too low, by up to about half where that atom is much the lighter.", "search": "The learned potential PET-MAD relaxed 112 starts, which were made by docking it at random sites. It then tried 96 changes to the lowest. Another learned potential relaxed 144 more starts. DFT relaxed 3 of the proposed structures.", "known_errors": ["Against 9 binding energies of H, O and small molecules on Ru, Rh and Ir, derived from measurements, the mean absolute error was 0.33 eV (29% of the mean size) in rev-vdW-DF2, 0.49 (43%) in r²SCAN+rVV10, 0.33 (29%) in optB88-vdW and 0.29 (25%) in RPBE. In rev-vdW-DF2, all of them were too strong. RPBE's error is mostly that of NH₃ and two alkanes, which it binds too weakly or not at all. In rev-vdW-DF2, 7 differences between them of over 0.2 eV (0.61 on average) were 25% off, and 100% had the right sign. So rev-vdW-DF2 missed our pass mark (0.2 eV and 25%, with differences under 50% off and 85% right in sign). Trends between faces are barely tested. No measured case had a halogen, a precursor or a large ligand, or was on Mo or a compound.", "In all 26 whole reactions that were checked against tabulated enthalpies (of metal halides, carbonyls and RuO₄), all four methods put the way from the gaseous precursor to the film too far uphill, by a mean 1.6 to 1.9 eV a molecule (47% to 57% of the mean size). Their spread doesn't show this error, and how it's shared among the steps is unknown.", "A random 75 early fragments were searched again, about three times as hard and from another seed. In rev-vdW-DF2 that found a state over 0.1 eV lower (3% of a mean formation energy) in 6 of them, by at most 0.8 eV. The larger ones among them had had about 50 to 65 starts on PET-MAD, where later ones have 112."], "first_starts_that_became_something_else_on_PET-MAD": {"Al(Me-amd)I* + I*": 51, "Al(Me-amd)* + 2 I*": 10, "AlI* + Me-amd* + I*": 1}, "adsorption_energy_eV": {"reaction": "Al(Me-amd)I2(g) → Al(Me-amd)I2*", "rev-vdW-DF2": -3.51, "r²SCAN+rVV10": -3.85, "optB88-vdW": -3.37, "RPBE": -1.73, "range": "2.12 eV, 68% of their mean size (0.48 eV without RPBE)", "signs": "agree"}, "formation_energy_eV": {"reaction": "Al(solid) + 4 CH4(g) + 2 NH3(g) + 2 HI(g) → Al(Me-amd)I2* + 7.5 H2(g)", "rev-vdW-DF2": -2.32, "r²SCAN+rVV10": -2.23, "optB88-vdW": -2.5, "RPBE": 0.48, "range": "2.98 eV, 158% of their mean size (0.27 eV without RPBE)", "signs": "differ, but only by RPBE's"}, "desorption": {"about": "Whole, by detailed balance with an ideal gas, assuming that every collision sticks with no barrier, on 15 sites a nm². It may react sooner. The adsorbate's atoms vibrate harmonically on a rigid slab, with imaginary modes and those under 50 cm⁻¹ raised to that, which understates the entropy of what is loosely bound.", "°C": [200, 300, 400], "rev-vdW-DF2_zero_point_change_on_adsorbing_eV": -0.0, "free_energy_of_adsorption_at_10_Pa_eV": {"rev-vdW-DF2": [-2.08, -1.79, -1.51], "r²SCAN+rVV10": [-2.42, -2.13, -1.85], "optB88-vdW": [-1.94, -1.65, -1.36], "RPBE": [-0.3, -0.01, 0.27]}, "log10_rate_constant_per_s": {"rev-vdW-DF2": [-18.5, -12.2, -7.7], "r²SCAN+rVV10": [-22.1, -15.2, -10.3], "optB88-vdW": [-17.0, -10.9, -6.7], "RPBE": [0.4, 3.5, 5.6], "range": [22.5, 18.7, 15.9], "range_without_RPBE": [5.1, 4.3, 3.6]}}, "in_rev-vdW-DF2": {"bonded": "Al to 2 Al and 2 Co; I to 2 Al and 2 Co (×2)", "bonds_to_the_slab_Å": {"Al1–Co(s)": [2.4, 2.4], "Al1–Al(s)": [2.85, 2.87], "I17–Co(s)": [2.57, 2.74], "I17–Al(s)": [3.08, 3.09], "I18–Co(s)": [2.57, 2.74], "I18–Al(s)": [3.08, 3.09]}, "own_bonds_Å": {"Al1–N6": 1.93, "C2–N6": 1.45, "Al1–C7": 2.35, "N6–C7": 1.34, "C7–C8": 1.49, "Al1–N12": 1.93, "C7–N12": 1.34, "N12–C13": 1.44, "Al1–I17": 3.1, "Al1–I18": 3.1}, "bader_charge_e": 0.21, "bader_charges_e": {"Al1": 1.88, "C2": 0.36, "N6": -1.37, "C7": 0.99, "C8": 0.02, "N12": -1.37, "C13": 0.37, "I17": -0.41, "I18": -0.41}, "work_function_eV": {"clean": 5.0, "with_it": 3.21}, "d_band_centre_of_the_bonded_atoms_when_clean_eV": -0.72, "largest_move_of_a_slab_atom_Å": 0.19, "wavenumbers_cm-1": "30 35 36 39 48 61 66 73 77 85 106 110 113 127 132 172 218 227 253 273 324 497 555 577 589 801 937 1010 1065 1086 1106 1127 1140 1257 1346 1385 1404 1421 1424 1437 1441 1443 1446 1499 1518 2886 2896 2932 2943 2950 2996 3001 3004 3056", "poses_and_their_eV_above_it_on_the_structures_mesh": [["Al to 2 Al and 2 Co; I to 2 Al and 2 Co (×2)", 0.0], ["Al to 2 Al and 2 Co; N to 1 Co; I to 2 Al and 2 Co", 0.81]], "structure_Å": "Al1 0.00 0.00 1.92; C2 -2.04 1.43 3.95; H3 -2.75 0.83 4.54; H4 -2.57 1.82 3.07; H5 -1.72 2.29 4.56; N6 -0.91 0.64 3.49; C7 -0.03 0.01 4.27; C8 -0.02 0.00 5.77; H9 -0.08 -1.04 6.13; H10 -0.86 0.57 6.18; H11 0.92 0.42 6.14; N12 0.88 -0.62 3.52; C13 1.98 -1.41 4.02; H14 2.55 -1.81 3.17; H15 1.63 -2.27 4.63; H16 2.67 -0.80 4.64; I17 -1.78 -2.53 2.17; I18 1.80 2.52 2.17; Al(s) -1.67 1.18 -0.07; Al(s) 1.69 -1.19 -0.07; Co(s) -0.82 -1.18 -0.01; Co(s) 0.84 1.16 -0.01; Al(s) -3.35 -1.11 -0.07; Al(s) 0.09 -3.54 -0.07; Co(s) -2.41 -3.43 -0.15; Al(s) -0.07 3.52 -0.07; Al(s) 3.36 1.09 -0.07; Co(s) 2.43 3.42 -0.15"}, "run_times": ["a search for a fragment's poses with the learned potential PET-MAD (82 atoms): 759 s on 16 vCPUs (AMD EPYC).", "relaxations with a learned potential, and not DFT (82 atoms): 22 s on one shared H100.", "rev-vdW-DF2 relaxation of a slab, 4 runs (64 to 82 atoms): 17 to 165 s each on 16 vCPUs (AMD EPYC).", "rev-vdW-DF2 single point on a slab, with a search for lower electronic states, 3 runs (64 to 82 atoms): 11 to 369 s each on 16 vCPUs (AMD EPYC, Intel Xeon).", "r²SCAN+rVV10 single point on a slab, with a search for lower electronic states, 2 runs (64 to 82 atoms): 66 to 333 s each on 16 vCPUs (AMD EPYC, Intel Xeon).", "optB88-vdW single point on a slab, with a search for lower electronic states, 2 runs (64 to 82 atoms): 23 to 114 s each on 16 vCPUs (AMD EPYC).", "RPBE single point on a slab, with a search for lower electronic states, 2 runs (64 to 82 atoms): 18 to 23 s each on 16 vCPUs (AMD EPYC).", "rev-vdW-DF2 force constants of an adsorbate by finite differences in the DFT code, 3 runs (82 atoms): 570 to 1,291 s each on 16 vCPUs (AMD EPYC, Intel Xeon)."]}